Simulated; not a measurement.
{"formula": "RhPd5Sn2", "space_group": "Pbam", "property": "plasma frequency and Fermi velocity", "method": {"name": "r²SCAN", "program": "The DFT code and BoltzTraP2 26.3.1", "known_error": "In our tests on 28 metals, its plasma frequencies missed the measured ones by 13% in the median and were mostly too high, most of all in the magnets Fe and FeSn, at 1.7 and 2.6 times the measured."}, "notes": ["BoltzTraP2 interpolated the bands from 368 irreducible k-points. The sums over the Fermi surface are at 300 K, without spin–orbit coupling. The plasma frequency is Drude's, unscreened. All electrons are taken to have one mean free path λ, which isn't calculated. Correlations that make electrons heavier are left out."], "values": {"plasma_frequency_eV": 2.77, "rms_fermi_velocity_1e5_m_per_s": 2.5, "resistivity_times_mean_free_path_1e-16_ohm_m2": 17.6, "lowest_plasma_frequency_eV": 2.74, "highest_plasma_frequency_eV": 2.79, "resistivity_times_mean_free_path_along_best_axis_1e-16_ohm_m2": 16.8, "resistivity_times_mean_free_path_along_worst_axis_1e-16_ohm_m2": 18.3}, "structure": {"cell": {"a": 5.669, "b": 11.343, "c": 3.948}, "sites": [["Rh", "2a", 0, 0, 0], ["Pd", "2c", 0, 0.5, 0], ["Pd", "4g", 0.0096, 0.251, 0], ["Pd", "4h", 0.2464, 0.6259, 0.5], ["Sn", "4h", 0.2409, 0.878, 0.5]], "relaxed_in": "r²SCAN", "starting_structure": "a calculated one from the Alexandria database"}, "ground_state": {"method": "r²SCAN", "program": "dft", "energy_above_hull_meV_per_atom": 43, "magnetic_order": "none"}, "notes_on_the_results": {"notes": ["The plasma frequency is 2.79 eV along c, 2.77 along a and 2.74 along b, with a root mean square of 2.77. On their own k-mesh, these sums have 0.75 states per eV and atom at the Fermi level.", "The resistivity times λ is 16.8 × 10⁻¹⁶ Ω m² along c, 17.6 along b and 18.3 along a, with a harmonic mean of 17.6."]}, "run_times": {"this_property": ["r²SCAN single point with band energies, 5 runs (16 atoms, 180 k-points): from 12 s (bands at 64 k-points) to 47 s (bands at 368 k-points) on 16 vCPUs, summing to 2.4 min.", "BoltzTraP2, band interpolation and Boltzmann transport, 3 runs (16 atoms): from 3 s (10 bands, 153 irreducible k-points) to 4 s (9 bands, 64 irreducible k-points) on 4 vCPUs (Intel Xeon), summing to 10 s.", "Together these used 39 vCPU-minutes."]}}